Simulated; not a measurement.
{"formula": "La8CoRuPt2", "space_group": "P2/m", "property": "Bader charges", "method": {"name": "r²SCAN, with Bader's analysis of the density", "program": "our DFT code", "known_error": "In our tests on over 100 crystals, our DFT code's and VASP's mean charges of an element differed by 0.01 e in the median, and by about 0.3 e at most, in perchlorates, where our DFT code's match a calculation with all the electrons."}, "notes": ["Sites are numbered by element in the order of the structure's list, and are given only where an element's atoms differ by 0.05 e or more.", "A Bader charge is not an oxidation state: in a salt it's usually smaller, and in an alloy it also counts how the atoms share the space.", "Our own script averages the atoms' charges, and gives any maximum of the density on a bond between two like atoms of a non-metal or metalloid to those atoms.", "Electrons between the atoms, as in an electride, count as an atom's unless the density has a maximum there.", "The values leave out spin–orbit coupling.", "The remaining notes are on the crystal's structure and ground state.", "r²SCAN puts the magnetic metals Cr, Fe and Co too low in energy beside many of their compounds, so one that has been made can seem unstable, most of all where that element is among its competing phases."], "structure": {"cell": {"a": 6.58, "b": 8.572, "c": 6.935, "beta": 91.39}, "sites": [["La", "2m", 0.3605, 0, 0.2512], ["La", "2n", 0.3616, 0.5, 0.2518], ["La", "4o", 0.1387, 0.2444, 0.7824], ["Co", "1a", 0, 0, 0], ["Ru", "1b", 0, 0.5, 0], ["Pt", "2l", 0.5, 0.2495, 0.5]], "relaxed_in": "r²SCAN", "starting_structure": "a calculated one from the Alexandria database"}, "values": {"mean_charges_e": {"La": 1.04, "Co": -1.86, "Ru": -2.14, "Pt": -2.15}, "charges_of_unlike_sites_e": {"La1": 1.06, "La2": 1.12, "La3": 0.99}, "mean_basin_volumes_Å3": {"La": 30.7, "Co": 29.9, "Ru": 36.7, "Pt": 39.6}}, "ground_state": {"method": "r²SCAN", "program": "our DFT code", "energy_above_hull_meV_per_atom": 80, "magnetic_order": "none"}, "run_times": {"this_property": ["Our DFT code, r²SCAN single point with Bader charges (12 atoms, 224 k-points): 29 s on 16 vCPUs (AMD EPYC)."]}}